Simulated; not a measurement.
{"series": "Se in place of the N on the dangling bonds in a stack of SiO₂ on Si₃N₄", "what_changes": "the site", "about": "These values are gathered from the members' own records, and the series may have further members that aren't given here. A pair of members is compared in the methods that have both. The methods disagree on it if two put it in opposite orders, each by more than any stated margin, and it's otherwise too close to tell if one is within that margin. Signs are counted likewise. A percentage is null where the mean size is within the margin. Agreement between methods doesn't show that they're right.", "quantities": [{"quantity": "the energy that passivation takes up, in eV, with atoms exchanged with their elements and the Fermi level at mid-gap in amorphous Si₃N₄", "methods_and_checks": ["Plane-wave PAW DFT, with waves that fade out about a cutoff of 510 eV and end at 561, the one k-point (¼, ¼, ¼) and 0.01 eV of Gaussian smearing. The meta-GGA r²SCAN and the screened hybrid HSE06 each relaxed all the atoms, at a fixed lattice. The learned potential PET-MAD proposed the forms. Each defect is in its lowest held charge, and a group such as OH is whole unless a note says otherwise. A layer's band edges are calculated apart, in the same functional on a k-mesh, and lined up by the potential at its inner atoms. They are the bulk material's, and lack a thin layer's confinement, though a monolayer's are those of the lone sheet. A crystal's have r²SCAN's shift from spin–orbit coupling, which nothing else has, and a glass's lie in the tails of its bands. Against 10 measured activation energies of H₂'s reaction with dangling bonds and of the H's loss, with zero-point terms, HSE06 was 0.35 eV off on average (16% of their size). That missed our marks, but beat predicting no change between like cases. The others' mean misses were: HISS 0.36 eV (17%), r²SCAN 0.39 eV (18%). At the Si and Ge of a channel, its barriers counted from H₂ in the gas were on average 0.33 eV too low (21%), and its energies to free an H atom 0.48 eV too high (18%). Some of the measured barriers count from H₂ dissolved in the oxide, which could move that first error by 0.1 eV (6%) either way. Those are all in Si, SiGe, SiC or SiO₂, and no other material's, passivant's or step's energy was checked. r²SCAN's anharmonic X–H stretches were on average 2.6% from 12 measured ones, some of them on free surfaces. That failed our check, as it did no better between like cases than predicting no change. Against 10 measured levels of dangling bonds at Si and SiC under SiO₂, HSE06 was 0.58 eV off on average (28% of the gap). That failed our check, as it did no better between like cases than predicting no change. On Si its +1/0 levels were on average 0.31 eV too low (28%), and its 0/−1 levels 0.13 eV too high (12%). On SiC those of a C adatom over a second-layer C, which may not be the measured centre, were 2.01 eV too high (62%). Against 46 measured levels of main-group defects in bulk crystals, placed in the middle of such stacks' channels, HSE06 gave a value for 43, and was 0.13 eV off on average (7% of the gap). That missed our marks, but beat predicting no change between like cases. Against 24 measured levels of transition metals placed likewise, HSE06 was 0.18 eV off on average (13% of the gap). That passed our check. Against 9 measured levels in insulators, which are less surely assigned, HSE06 gave a value for 7, and was 0.54 eV off on average (8% of the insulator's calculated gap), mostly too low. That missed our marks, but beat predicting no change between like cases. Against 36 measured valence offsets at insulators, HSE06 was 0.73 eV off on average (36% of their size), mostly too low. That missed our marks, but beat predicting no change between like cases. HSE06's isotropic hyperfine couplings were a median of 22% from 9 measured ones. That missed our marks, but beat predicting no change between like cases. For SiO₂ on Si₃N₄, the HSE06 barrier for holes from amorphous Si₃N₄ into amorphous SiO₂, as a mean over its interfaces, is 0.28 eV (11%) under one laboratory's measurement. At the nitride's K centre (a dangling bond on Si with three N behind it), HSE06 had the neutral's spin on that Si, as measured, at 6 of 6 sites, and the measured negative U at 2 of 6 sites (with no value at 1). The mean of its two levels was 1.22 eV too low (27% of the gap). This is no independent check. "], "members": [{"member": "a dangling bond on N, backed by two Si, at H75, 6.0 Å into the amorphous Si₃N₄ from interface 2, Si₃N₄ under SiO₂", "note": "At mid-gap HSE06 has the charge −1 when bare, and 0 with the passivant.", "HSE06": 0.84, "HISS": 0.76, "r²SCAN": 1.22}, {"member": "a dangling bond on N, backed by two Si, at H77, 4.4 Å into the amorphous Si₃N₄ from interface 2, Si₃N₄ under SiO₂", "note": "At mid-gap HSE06 has the charge −1 when bare, and 0 with the passivant. With the passivant: In HSE06's charge −1 and −2 every held start rebonded, so that the defect left the site at which it was made, or spread into the glass. A level to a charge that stayed includes that rearrangement, which needn't be undone when the carrier returns. With the passivant: In charge −2 the atoms ended in different forms in HSE06 and r²SCAN, so part of their difference is one of structure.", "HSE06": 1.76, "HISS": 1.74, "r²SCAN": 2.16}, {"member": "a dangling bond on N, backed by two Si, at H89, 4.4 Å into the amorphous Si₃N₄ from interface 1, Si₃N₄ under SiO₂", "note": "At mid-gap HSE06 has the charge −1 when bare, and 0 with the passivant. With the passivant: In HSE06's charge +2 every held start rebonded, so that the defect left the site at which it was made, or spread into the glass. A level to a charge that stayed includes that rearrangement, which needn't be undone when the carrier returns.", "HSE06": -0.03, "HISS": -0.15, "r²SCAN": 0.33}], "agreement": {"margin": 0.05, "all methods": {"on_each_member's_sign": {"agree": 2, "disagree": 1}, "on_each_pair's_order": {"agree": 3, "disagree": 0}}, "HISS against HSE06": {"on_each_member's_sign": {"agree": 2, "disagree": 0, "too_close_to_tell": 1}, "on_each_pair's_order": {"agree": 3, "disagree": 0}, "mean_difference": -0.0733, "mean_absolute_difference_as_percent_of_the_mean_size": 8.4, "mean_absolute_difference_in_changes_between_members_as_percent_of_their_mean_size": 5.6}, "r²SCAN against HSE06": {"on_each_member's_sign": {"agree": 2, "disagree": 0, "too_close_to_tell": 1}, "on_each_pair's_order": {"agree": 3, "disagree": 0}, "mean_difference": 0.38, "mean_absolute_difference_as_percent_of_the_mean_size": 43.3, "mean_absolute_difference_in_changes_between_members_as_percent_of_their_mean_size": 2.2}}}, {"quantity": "the level +2/+1 with the passivant, in eV over the valence edge of amorphous Si₃N₄", "methods_and_checks": ["Plane-wave PAW DFT, with waves that fade out about a cutoff of 510 eV and end at 561, the one k-point (¼, ¼, ¼) and 0.01 eV of Gaussian smearing. The meta-GGA r²SCAN and the screened hybrid HSE06 each relaxed all the atoms, at a fixed lattice. The learned potential PET-MAD proposed the forms. Each defect is in its lowest held charge, and a group such as OH is whole unless a note says otherwise. A layer's band edges are calculated apart, in the same functional on a k-mesh, and lined up by the potential at its inner atoms. They are the bulk material's, and lack a thin layer's confinement, though a monolayer's are those of the lone sheet. A crystal's have r²SCAN's shift from spin–orbit coupling, which nothing else has, and a glass's lie in the tails of its bands. Against 10 measured activation energies of H₂'s reaction with dangling bonds and of the H's loss, with zero-point terms, HSE06 was 0.35 eV off on average (16% of their size). That missed our marks, but beat predicting no change between like cases. The others' mean misses were: HISS 0.36 eV (17%), r²SCAN 0.39 eV (18%). At the Si and Ge of a channel, its barriers counted from H₂ in the gas were on average 0.33 eV too low (21%), and its energies to free an H atom 0.48 eV too high (18%). Some of the measured barriers count from H₂ dissolved in the oxide, which could move that first error by 0.1 eV (6%) either way. Those are all in Si, SiGe, SiC or SiO₂, and no other material's, passivant's or step's energy was checked. r²SCAN's anharmonic X–H stretches were on average 2.6% from 12 measured ones, some of them on free surfaces. That failed our check, as it did no better between like cases than predicting no change. Against 10 measured levels of dangling bonds at Si and SiC under SiO₂, HSE06 was 0.58 eV off on average (28% of the gap). That failed our check, as it did no better between like cases than predicting no change. On Si its +1/0 levels were on average 0.31 eV too low (28%), and its 0/−1 levels 0.13 eV too high (12%). On SiC those of a C adatom over a second-layer C, which may not be the measured centre, were 2.01 eV too high (62%). Against 46 measured levels of main-group defects in bulk crystals, placed in the middle of such stacks' channels, HSE06 gave a value for 43, and was 0.13 eV off on average (7% of the gap). That missed our marks, but beat predicting no change between like cases. Against 24 measured levels of transition metals placed likewise, HSE06 was 0.18 eV off on average (13% of the gap). That passed our check. Against 9 measured levels in insulators, which are less surely assigned, HSE06 gave a value for 7, and was 0.54 eV off on average (8% of the insulator's calculated gap), mostly too low. That missed our marks, but beat predicting no change between like cases. Against 36 measured valence offsets at insulators, HSE06 was 0.73 eV off on average (36% of their size), mostly too low. That missed our marks, but beat predicting no change between like cases. HSE06's isotropic hyperfine couplings were a median of 22% from 9 measured ones. That missed our marks, but beat predicting no change between like cases. For SiO₂ on Si₃N₄, the HSE06 barrier for holes from amorphous Si₃N₄ into amorphous SiO₂, as a mean over its interfaces, is 0.28 eV (11%) under one laboratory's measurement. At the nitride's K centre (a dangling bond on Si with three N behind it), HSE06 had the neutral's spin on that Si, as measured, at 6 of 6 sites, and the measured negative U at 2 of 6 sites (with no value at 1). The mean of its two levels was 1.22 eV too low (27% of the gap). This is no independent check. "], "members": [{"member": "a dangling bond on N, backed by two Si, at H75, 6.0 Å into the amorphous Si₃N₄ from interface 2, Si₃N₄ under SiO₂", "HSE06": 0.33, "HISS": 0.72, "TASK": -0.31, "r²SCAN": -0.36}, {"member": "a dangling bond on N, backed by two Si, at H77, 4.4 Å into the amorphous Si₃N₄ from interface 2, Si₃N₄ under SiO₂", "note": "With the passivant: In HSE06's charge −1 and −2 every held start rebonded, so that the defect left the site at which it was made, or spread into the glass. A level to a charge that stayed includes that rearrangement, which needn't be undone when the carrier returns. With the passivant: In charge −2 the atoms ended in different forms in HSE06 and r²SCAN, so part of their difference is one of structure.", "HSE06": -0.36, "HISS": -0.03, "TASK": -1.11}, {"member": "a dangling bond on N, backed by two Si, at H89, 4.4 Å into the amorphous Si₃N₄ from interface 1, Si₃N₄ under SiO₂", "note": "With the passivant: In HSE06's charge +2 every held start rebonded, so that the defect left the site at which it was made, or spread into the glass. A level to a charge that stayed includes that rearrangement, which needn't be undone when the carrier returns.", "HSE06": 0.59, "HISS": 0.89, "TASK": -0.01, "r²SCAN": -0.05}], "agreement": {"margin": 0.05, "HISS against HSE06": {"on_each_member's_sign": {"agree": 2, "disagree": 0, "too_close_to_tell": 1}, "on_each_pair's_order": {"agree": 3, "disagree": 0}, "mean_difference": 0.34, "mean_absolute_difference_as_percent_of_the_mean_size": 79.7, "mean_absolute_difference_in_changes_between_members_as_percent_of_their_mean_size": 9.5}, "TASK against HSE06": {"on_each_member's_sign": {"agree": 1, "disagree": 1, "too_close_to_tell": 1}, "on_each_pair's_order": {"agree": 3, "disagree": 0}, "mean_difference": -0.663, "mean_absolute_difference_as_percent_of_the_mean_size": 155.5, "mean_absolute_difference_in_changes_between_members_as_percent_of_their_mean_size": 15.8}, "r²SCAN against HSE06": {"on_each_member's_sign": {"agree": 0, "disagree": 1, "too_close_to_tell": 1}, "on_each_pair's_order": {"agree": 1, "disagree": 0}, "mean_difference": -0.665, "mean_absolute_difference_as_percent_of_the_mean_size": 144.6, "mean_absolute_difference_in_changes_between_members_as_percent_of_their_mean_size": 19.2}}}, {"quantity": "the level +1/0 with the passivant, in eV over the valence edge of amorphous Si₃N₄", "methods_and_checks": ["Plane-wave PAW DFT, with waves that fade out about a cutoff of 510 eV and end at 561, the one k-point (¼, ¼, ¼) and 0.01 eV of Gaussian smearing. The meta-GGA r²SCAN and the screened hybrid HSE06 each relaxed all the atoms, at a fixed lattice. The learned potential PET-MAD proposed the forms. Each defect is in its lowest held charge, and a group such as OH is whole unless a note says otherwise. A layer's band edges are calculated apart, in the same functional on a k-mesh, and lined up by the potential at its inner atoms. They are the bulk material's, and lack a thin layer's confinement, though a monolayer's are those of the lone sheet. A crystal's have r²SCAN's shift from spin–orbit coupling, which nothing else has, and a glass's lie in the tails of its bands. Against 10 measured activation energies of H₂'s reaction with dangling bonds and of the H's loss, with zero-point terms, HSE06 was 0.35 eV off on average (16% of their size). That missed our marks, but beat predicting no change between like cases. The others' mean misses were: HISS 0.36 eV (17%), r²SCAN 0.39 eV (18%). At the Si and Ge of a channel, its barriers counted from H₂ in the gas were on average 0.33 eV too low (21%), and its energies to free an H atom 0.48 eV too high (18%). Some of the measured barriers count from H₂ dissolved in the oxide, which could move that first error by 0.1 eV (6%) either way. Those are all in Si, SiGe, SiC or SiO₂, and no other material's, passivant's or step's energy was checked. r²SCAN's anharmonic X–H stretches were on average 2.6% from 12 measured ones, some of them on free surfaces. That failed our check, as it did no better between like cases than predicting no change. Against 10 measured levels of dangling bonds at Si and SiC under SiO₂, HSE06 was 0.58 eV off on average (28% of the gap). That failed our check, as it did no better between like cases than predicting no change. On Si its +1/0 levels were on average 0.31 eV too low (28%), and its 0/−1 levels 0.13 eV too high (12%). On SiC those of a C adatom over a second-layer C, which may not be the measured centre, were 2.01 eV too high (62%). Against 46 measured levels of main-group defects in bulk crystals, placed in the middle of such stacks' channels, HSE06 gave a value for 43, and was 0.13 eV off on average (7% of the gap). That missed our marks, but beat predicting no change between like cases. Against 24 measured levels of transition metals placed likewise, HSE06 was 0.18 eV off on average (13% of the gap). That passed our check. Against 9 measured levels in insulators, which are less surely assigned, HSE06 gave a value for 7, and was 0.54 eV off on average (8% of the insulator's calculated gap), mostly too low. That missed our marks, but beat predicting no change between like cases. Against 36 measured valence offsets at insulators, HSE06 was 0.73 eV off on average (36% of their size), mostly too low. That missed our marks, but beat predicting no change between like cases. HSE06's isotropic hyperfine couplings were a median of 22% from 9 measured ones. That missed our marks, but beat predicting no change between like cases. For SiO₂ on Si₃N₄, the HSE06 barrier for holes from amorphous Si₃N₄ into amorphous SiO₂, as a mean over its interfaces, is 0.28 eV (11%) under one laboratory's measurement. At the nitride's K centre (a dangling bond on Si with three N behind it), HSE06 had the neutral's spin on that Si, as measured, at 6 of 6 sites, and the measured negative U at 2 of 6 sites (with no value at 1). The mean of its two levels was 1.22 eV too low (27% of the gap). This is no independent check. "], "members": [{"member": "a dangling bond on N, backed by two Si, at H75, 6.0 Å into the amorphous Si₃N₄ from interface 2, Si₃N₄ under SiO₂", "HSE06": 0.57, "HISS": 0.94, "TASK": 0.0, "r²SCAN": 0.03}, {"member": "a dangling bond on N, backed by two Si, at H77, 4.4 Å into the amorphous Si₃N₄ from interface 2, Si₃N₄ under SiO₂", "note": "With the passivant: In HSE06's charge −1 and −2 every held start rebonded, so that the defect left the site at which it was made, or spread into the glass. A level to a charge that stayed includes that rearrangement, which needn't be undone when the carrier returns. With the passivant: In charge −2 the atoms ended in different forms in HSE06 and r²SCAN, so part of their difference is one of structure.", "HSE06": 0.3, "HISS": 0.57, "TASK": -0.28, "r²SCAN": -0.17}, {"member": "a dangling bond on N, backed by two Si, at H89, 4.4 Å into the amorphous Si₃N₄ from interface 1, Si₃N₄ under SiO₂", "note": "With the passivant: In HSE06's charge +2 every held start rebonded, so that the defect left the site at which it was made, or spread into the glass. A level to a charge that stayed includes that rearrangement, which needn't be undone when the carrier returns.", "HSE06": 0.76, "HISS": 1.24, "TASK": 0.27, "r²SCAN": 0.21}], "agreement": {"margin": 0.05, "HISS against HSE06": {"on_each_member's_sign": {"agree": 3, "disagree": 0}, "on_each_pair's_order": {"agree": 3, "disagree": 0}, "mean_difference": 0.373, "mean_absolute_difference_as_percent_of_the_mean_size": 68.7, "mean_absolute_difference_in_changes_between_members_as_percent_of_their_mean_size": 45.7}, "TASK against HSE06": {"on_each_member's_sign": {"agree": 1, "disagree": 1, "too_close_to_tell": 1}, "on_each_pair's_order": {"agree": 3, "disagree": 0}, "mean_difference": -0.547, "mean_absolute_difference_as_percent_of_the_mean_size": 100.6, "mean_absolute_difference_in_changes_between_members_as_percent_of_their_mean_size": 19.6}, "r²SCAN against HSE06": {"on_each_member's_sign": {"agree": 1, "disagree": 1, "too_close_to_tell": 1}, "on_each_pair's_order": {"agree": 3, "disagree": 0}, "mean_difference": -0.52, "mean_absolute_difference_as_percent_of_the_mean_size": 95.7, "mean_absolute_difference_in_changes_between_members_as_percent_of_their_mean_size": 17.4}}}]}